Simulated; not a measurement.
{"formula": "Ra2InO3Cl", "space_group": "P4/nmm", "property": "electric field gradients and quadrupole couplings", "method": {"name": "r²SCAN", "program": "dft", "known_error": "In our tests on 74 crystals, 83 quadrupole couplings of various elements lay typically 10% from the measured ones, and within 25% four times in five, though small ones can be far off."}, "notes": ["The gradients are for atoms at rest. Vzz is the tensor's principal value of largest size. A coupling is the size of eQVzz/h, for the isotope's tabulated quadrupole moment Q (Stone, IAEA, INDC(NDS)-0833, 2021). A site's number counts its element's sites in the structure's order.", "Spin–orbit coupling is left out, which can move the gradients at and beside In. In our tests it moved some heavy elements' by next to nothing, and Bi's in Bi₂Se₃ by over half.", "We haven't compared a gradient at Ra1 and Ra2 with measurement, so the known error doesn't cover it.", "The remaining notes are on the crystal's structure and ground state.", "Nearly all the compounds of Ra from which the hull is built are copies of like elements' compounds, so a missing competing phase is likelier than usual.", "The gap of an oxide of Zn, Cd, In or tetravalent Sn in r²SCAN is often half the real one."], "structure": {"origin_choice": 2, "cell": {"a": 4.297, "c": 15.564}, "sites": [["Ra", "2c", 0.25, 0.25, 0.0949], ["Ra", "2c", 0.25, 0.25, 0.3513], ["In", "2c", 0.25, 0.25, 0.7878], ["O", "2c", 0.25, 0.25, 0.9221], ["O", "4f", 0.75, 0.25, 0.2351], ["Cl", "2c", 0.25, 0.25, 0.5749]], "relaxed_in": "r²SCAN", "starting_structure": "a guess, made by putting other elements into another crystal's structure, with its cell estimated from like compounds, by learned potentials and a fit to DFT's volumes"}, "values": {"sites": {"Ra1": {"Vzz_1e21_V_per_m2": -15.0, "asymmetry": 0.0}, "Ra2": {"Vzz_1e21_V_per_m2": -4.11, "asymmetry": 0.0}, "In": {"Vzz_1e21_V_per_m2": 2.84, "asymmetry": 0.0, "isotope": "115In", "quadrupole_coupling_size_MHz": 53.0, "highest_NQR_line_MHz": 8.84}, "O1": {"Vzz_1e21_V_per_m2": 4.32, "asymmetry": 0.0, "isotope": "17O", "quadrupole_coupling_size_MHz": 2.68, "highest_NQR_line_MHz": 0.803}, "O2": {"Vzz_1e21_V_per_m2": 9.09, "asymmetry": 0.27, "isotope": "17O", "quadrupole_coupling_size_MHz": 5.63, "highest_NQR_line_MHz": 1.66}, "Cl": {"Vzz_1e21_V_per_m2": 1.58, "asymmetry": 0.0, "Vzz_axis": "along c (along its bonds to In and Ra)", "isotope": "35Cl", "quadrupole_coupling_size_MHz": 3.13, "highest_NQR_line_MHz": 1.57}}}, "ground_state": {"method": "r²SCAN", "program": "dft", "energy_above_hull_meV_per_atom": 0, "magnetic_order": "none"}, "notes_on_the_results": {"notes": ["By Löwdin's projections, Cl's p orbital along the axis of Vzz holds 1.80 electrons, and the two across it 1.82 each on average. These counts move charge from anions to cations, so they compare only between sites with like neighbours, and to about 0.03 electron. In our tests an imbalance of under 0.2 electron followed the gradient poorly."]}, "run_times": {"this_property": ["r²SCAN single point with electric field gradients (14 atoms, 144 k-points): 43 s on 4 vCPUs (Intel Xeon).", "r²SCAN single point (14 atoms, 144 k-points): 36 s on 4 vCPUs (Intel Xeon).", "Together these used 5.3 vCPU-minutes."]}}